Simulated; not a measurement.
{"material": "RuAl(110) on W-ended W₂B(001) (CuAl₂ structure)", "family": "metal films on borides", "design": {"metal": "RuAl(110)", "substrate": "W2B(001):W"}, "interface": "RuAl(110) on W-ended W₂B(001) (CuAl₂ structure)", "metal_structure": "caesium chloride", "model": "A clean film on a clean face, at 0 K. It is strained to a common cell with at least six of its atoms to a layer, and never to a smaller one or a multiple of that, even where the two lattices match, so it usually meets the face at many different sites. The work of adhesion is the work to part them, or twice the metal's surface energy if that is less. The contact angle follows from it by the Young–Dupré equation.", "method": "r²SCAN+rVV10 with PAW at 450 eV, in the DFT code. The learned potential PET-MAD searched for the face's reconstruction and the film's placing, and DFT relaxed the lowest that it found, with the ceramic's lower half held and the film's outer layers rigid. There is no dipole correction. Each material's crystal and surface energy, and an insulator's band edges, were calculated once beforehand, and aren't among this design's timed runs.", "check_against_measurements": {"summary": "The work of adhesion was compared with published wetting, mostly read at second hand (Samsonov 1973, Passerone 2006 and 2007, and others). Nearly all is of liquid drops, whose works were divided by 0.78, the median ratio of the liquids' measured tensions to the calculated surface energies. On 18 pairs, changes were 1.21 J/m² off, against 1.36 for predicting none. All 18 were calculated to wet fully, though 13 were measured at over 90°, perhaps on oxidised faces. Each value is then twice the metal's surface energy, whatever the substrate. With one disputed pair, Cu on TiB₂, the method is no better than predicting no change. The height is unchecked. Those pairs are all on TiB₂, ZrB₂ and HfB₂, so the other borides are unchecked, as are films of Sb, Bi and compounds.", "properties": {"work of adhesion": {"bar": "missed, with an error in a change of 1.21 J/m² where at most 0.45 was allowed, and 55% of signs right where 80% were needed", "least_change_taken_as_resolved": "1.3 J/m²"}}}, "known_limit": "The work to part is the strained film's, while the metal's surface energy is the unstrained one. The contact angle, the cap on the work of adhesion and any interface energy therefore mix the two, and may be biased where the strain changes the film's area by over 5%, as it does in this cell. The size of that bias wasn't calculated.", "warnings": ["This face's ending names its highest atoms, or an ionic crystal's highest cation, which needn't make up its whole outer plane.", "The film is perfectly ordered, and none of its elements is let gather at a face. Its contact angle is only formal."], "work_of_adhesion_J_per_m2": 5.35, "work_to_part_J_per_m2": 5.35, "work_to_part_before_sides_relax_J_per_m2": 5.99, "work_to_part_by_PET_MAD_J_per_m2": 4.87, "contact_angle_degrees": 11, "metal_surface_energy_J_per_m2": 2.7, "ceramic_surface_energy_mean_of_both_faces_J_per_m2": 3.58, "first_layer_above_highest_ceramic_atom_angstrom": 2.29, "first_layer_to_nearest_ceramic_atom": {"Al–W": {"least_angstrom": 2.64, "mean_angstrom": 2.69}, "Al–B": {"least_angstrom": 3.92, "mean_angstrom": 3.93}, "Ru–W": {"least_angstrom": 2.58, "mean_angstrom": 2.64}, "Ru–B": {"least_angstrom": 3.31, "mean_angstrom": 3.71}}, "in_the_top_angstrom_of_a_cell_of_the_bare_face": "4 W and 1 B", "area_angstrom2": 92.4, "film_principal_strains": [-0.0112, -0.0677], "angle_as_laid_between_film_shortest_in_plane_bond_and_face_shortest_repeat_degrees": 33.7, "k_mesh": [5, 2, 1], "crystals": ["W₂B is indexed in I4/mcm, with a = 5.551 Å, c = 4.748 Å, as DFT relaxed it. It started from the Crystallography Open Database's entry 1511333, which PET-MAD relaxed first.", "RuAl is indexed in Pm-3m, with a = 2.977 Å, as DFT relaxed it. It started from the Crystallography Open Database's entry 1527371, which PET-MAD relaxed first."], "structure_relaxed_by_PET_MAD": {"cell_angstrom": [[5.551, 0.0, 0.0], [0.0, 16.652, 0.0], [0.0, 0.0, 27.672]], "elements": ["W", "W", "W", "W", "W", "W", "W", "W", "W", "W", "W", "W", "B", "B", "B", "B", "B", "B", "W", "W", "W", "W", "W", "W", "W", "W", "W", "W", "W", "W", "B", "B", "B", "B", "B", "B", "W", "W", "W", "W", "W", "W", "W", "W", "W", "W", "W", "W", "B", "B", "B", "B", "B", "B", "W", "W", "W", "W", "W", "W", "W", "W", "W", "W", "W", "W", "B", "B", "B", "B", "B", "B", "Al", "Al", "Al", "Al", "Al", "Al", "Al", "Al", "Ru", "Ru", "Ru", "Ru", "Ru", "Ru", "Ru", "Ru", "Al", "Al", "Al", "Al", "Al", "Al", "Al", "Al", "Ru", "Ru", "Ru", "Ru", "Ru", "Ru", "Ru", "Ru", "Al", "Al", "Al", "Al", "Al", "Al", "Al", "Al", "Ru", "Ru", "Ru", "Ru", "Ru", "Ru", "Ru", "Ru", "Al", "Al", "Al", "Al", "Al", "Al", "Al", "Al", "Ru", "Ru", "Ru", "Ru", "Ru", "Ru", "Ru", "Ru"], "positions_angstrom": [[4.526, 14.861, 13.38], [4.527, 3.72, 13.313], [4.676, 9.336, 13.385], [0.88, 12.863, 13.387], [1.024, 1.834, 13.313], [1.026, 7.337, 13.386], [1.75, 15.667, 13.385], [1.891, 4.535, 13.386], [1.753, 10.158, 13.314], [3.801, 12.045, 13.313], [3.651, 1.013, 13.388], [3.8, 6.532, 13.38], [2.729, 13.866, 12.225], [2.776, 2.776, 12.106], [2.823, 8.337, 12.226], [-0.046, 16.664, 12.222], [0.046, 5.54, 12.218], [0.001, 11.101, 12.106], [1.841, 12.053, 10.995], [1.823, 0.919, 10.967], [1.857, 6.491, 10.993], [3.695, 15.715, 10.995], [3.728, 4.634, 10.968], [3.712, 10.153, 10.997], [4.596, 12.959, 10.967], [4.612, 1.826, 10.995], [4.629, 7.388, 10.995], [0.919, 14.815, 10.994], [0.934, 3.725, 10.995], [0.953, 9.243, 10.968], [-0.012, -0.009, 9.794], [0.014, 5.559, 9.795], [0.001, 11.101, 9.844], [2.763, 13.885, 9.793], [2.775, 2.774, 9.842], [2.788, 8.317, 9.792], [4.608, 14.82, 8.586], [4.608, 3.718, 8.586], [4.608, 9.269, 8.586], [0.943, 12.934, 8.586], [0.943, 1.833, 8.586], [0.943, 7.384, 8.586], [1.833, 15.71, 8.586], [1.833, 4.608, 8.586], [1.833, 10.159, 8.586], [3.718, 12.044, 8.586], [3.718, 0.943, 8.586], [3.718, 6.494, 8.586], [2.775, 13.877, 7.439], [2.775, 2.775, 7.439], [2.775, 8.326, 7.439], [0.0, 0.0, 7.448], [0.0, 5.551, 7.448], [0.0, 11.102, 7.448], [1.818, 12.063, 6.24], [1.818, 0.961, 6.24], [1.818, 6.512, 6.24], [3.733, 15.691, 6.24], [3.733, 4.589, 6.24], [3.733, 10.14, 6.24], [4.59, 12.92, 6.24], [4.59, 1.819, 6.24], [4.59, 7.369, 6.24], [0.961, 14.834, 6.24], [0.961, 3.732, 6.24], [0.961, 9.283, 6.24], [0.0, 16.652, 5.51], [0.0, 5.55, 5.51], [0.0, 11.101, 5.51], [2.776, 13.877, 5.5], [2.776, 2.775, 5.5], [2.776, 8.326, 5.5], [4.276, 17.354, 15.922], [4.277, 13.208, 15.764], [4.044, 9.028, 15.92], [4.044, 21.533, 15.764], [7.056, 17.346, 15.768], [7.052, 13.21, 15.918], [6.816, 9.022, 15.769], [6.819, 21.536, 15.916], [5.553, 19.441, 15.504], [5.727, 15.252, 15.614], [5.545, 11.113, 15.447], [5.366, 6.982, 15.614], [2.775, 19.44, 15.448], [2.956, 15.308, 15.617], [2.769, 11.118, 15.505], [2.594, 6.927, 15.614], [4.153, 19.436, 17.829], [4.218, 15.288, 17.898], [4.17, 11.108, 17.828], [4.106, 6.962, 17.897], [6.947, 19.45, 17.829], [6.993, 15.27, 17.896], [6.928, 11.123, 17.829], [6.881, 6.944, 17.895], [5.607, 17.364, 17.914], [5.574, 13.196, 17.912], [5.522, 9.036, 17.915], [5.492, 21.521, 17.912], [2.799, 17.362, 17.916], [2.83, 13.195, 17.914], [2.716, 9.037, 17.914], [2.747, 21.524, 17.911], [4.161, 17.359, 20.067], [4.161, 13.196, 20.067], [4.161, 9.032, 20.067], [4.161, 21.522, 20.067], [6.936, 17.359, 20.067], [6.936, 13.196, 20.067], [6.936, 9.032, 20.067], [6.936, 21.522, 20.067], [5.549, 19.44, 20.067], [5.549, 15.277, 20.067], [5.549, 11.114, 20.067], [5.549, 6.951, 20.067], [2.773, 19.44, 20.067], [2.773, 15.277, 20.067], [2.773, 11.114, 20.067], [2.773, 6.951, 20.067], [4.161, 19.44, 22.172], [4.161, 15.277, 22.172], [4.161, 11.114, 22.172], [4.161, 6.951, 22.172], [6.936, 19.44, 22.172], [6.936, 15.277, 22.172], [6.936, 11.114, 22.172], [6.936, 6.951, 22.172], [5.549, 17.359, 22.172], [5.549, 13.196, 22.172], [5.549, 9.032, 22.172], [5.549, 21.522, 22.172], [2.773, 17.359, 22.172], [2.773, 13.196, 22.172], [2.773, 9.032, 22.172], [2.773, 21.522, 22.172]]}, "structure_relaxed_by_DFT": {"cell_angstrom": [[5.551, 0.0, 0.0], [0.0, 16.652, 0.0], [0.0, 0.0, 27.672]], "elements": ["W", "W", "W", "W", "W", "W", "W", "W", "W", "W", "W", "W", "B", "B", "B", "B", "B", "B", "W", "W", "W", "W", "W", "W", "W", "W", "W", "W", "W", "W", "B", "B", "B", "B", "B", "B", "W", "W", "W", "W", "W", "W", "W", "W", "W", "W", "W", "W", "B", "B", "B", "B", "B", "B", "W", "W", "W", "W", "W", "W", "W", "W", "W", "W", "W", "W", "B", "B", "B", "B", "B", "B", "Al", "Al", "Al", "Al", "Al", "Al", "Al", "Al", "Ru", "Ru", "Ru", "Ru", "Ru", "Ru", "Ru", "Ru", "Al", "Al", "Al", "Al", "Al", "Al", "Al", "Al", "Ru", "Ru", "Ru", "Ru", "Ru", "Ru", "Ru", "Ru", "Al", "Al", "Al", "Al", "Al", "Al", "Al", "Al", "Ru", "Ru", "Ru", "Ru", "Ru", "Ru", "Ru", "Ru", "Al", "Al", "Al", "Al", "Al", "Al", "Al", "Al", "Ru", "Ru", "Ru", "Ru", "Ru", "Ru", "Ru", "Ru"], "positions_angstrom": [[4.492, 14.831, 13.328], [4.528, 3.718, 13.299], [4.723, 9.323, 13.362], [0.831, 12.876, 13.362], [1.016, 1.836, 13.3], [1.053, 7.37, 13.331], [1.721, 15.696, 13.331], [1.944, 4.551, 13.362], [1.758, 10.162, 13.299], [3.797, 12.044, 13.3], [3.601, 0.997, 13.362], [3.833, 6.506, 13.328], [2.699, 13.863, 12.208], [2.774, 2.775, 12.093], [2.851, 8.341, 12.208], [-0.077, 16.666, 12.21], [0.075, 5.536, 12.209], [0.0, 11.101, 12.094], [1.831, 12.059, 10.975], [1.794, 0.93, 10.945], [1.867, 6.502, 10.955], [3.683, 15.701, 10.955], [3.754, 4.619, 10.943], [3.72, 10.143, 10.974], [4.571, 12.945, 10.943], [4.605, 1.816, 10.976], [4.643, 7.374, 10.955], [0.907, 14.828, 10.955], [0.943, 3.733, 10.975], [0.98, 9.257, 10.945], [-0.02, -0.006, 9.779], [0.019, 5.556, 9.779], [0.0, 11.102, 9.814], [2.756, 13.883, 9.78], [2.774, 2.775, 9.816], [2.795, 8.32, 9.78], [4.608, 14.82, 8.586], [4.608, 3.718, 8.586], [4.608, 9.269, 8.586], [0.943, 12.934, 8.586], [0.943, 1.833, 8.586], [0.943, 7.384, 8.586], [1.833, 15.71, 8.586], [1.833, 4.608, 8.586], [1.833, 10.159, 8.586], [3.718, 12.044, 8.586], [3.718, 0.943, 8.586], [3.718, 6.494, 8.586], [2.775, 13.877, 7.439], [2.775, 2.775, 7.439], [2.775, 8.326, 7.439], [0.0, 0.0, 7.448], [0.0, 5.551, 7.448], [0.0, 11.102, 7.448], [1.818, 12.063, 6.24], [1.818, 0.961, 6.24], [1.818, 6.512, 6.24], [3.733, 15.691, 6.24], [3.733, 4.589, 6.24], [3.733, 10.14, 6.24], [4.59, 12.92, 6.24], [4.59, 1.819, 6.24], [4.59, 7.369, 6.24], [0.961, 14.834, 6.24], [0.961, 3.732, 6.24], [0.961, 9.283, 6.24], [0.0, 16.652, 5.51], [0.0, 5.55, 5.51], [0.0, 11.101, 5.51], [2.776, 13.877, 5.5], [2.776, 2.775, 5.5], [2.776, 8.326, 5.5], [4.267, 17.358, 15.901], [4.288, 13.204, 15.733], [4.057, 9.031, 15.901], [4.037, 21.531, 15.733], [7.067, 17.347, 15.736], [7.04, 13.202, 15.901], [6.809, 9.021, 15.736], [6.835, 21.528, 15.9], [5.555, 19.442, 15.488], [5.761, 15.267, 15.533], [5.546, 11.11, 15.407], [5.338, 6.963, 15.537], [2.777, 19.437, 15.406], [2.988, 15.29, 15.537], [2.769, 11.117, 15.488], [2.565, 6.941, 15.534], [4.154, 19.428, 17.808], [4.221, 15.293, 17.842], [4.17, 11.101, 17.808], [4.104, 6.967, 17.843], [6.947, 19.456, 17.808], [6.997, 15.264, 17.841], [6.928, 11.129, 17.809], [6.878, 6.938, 17.841], [5.612, 17.362, 17.875], [5.57, 13.199, 17.876], [5.528, 9.032, 17.878], [5.489, 21.521, 17.875], [2.796, 17.358, 17.877], [2.835, 13.195, 17.875], [2.712, 9.036, 17.875], [2.754, 21.525, 17.875], [4.162, 17.36, 20.014], [4.162, 13.197, 20.014], [4.162, 9.034, 20.014], [4.162, 21.523, 20.014], [6.937, 17.36, 20.014], [6.937, 13.197, 20.014], [6.937, 9.034, 20.014], [6.937, 21.523, 20.014], [5.55, 19.442, 20.014], [5.55, 15.278, 20.014], [5.55, 11.115, 20.014], [5.55, 6.952, 20.014], [2.774, 19.442, 20.014], [2.774, 15.278, 20.014], [2.774, 11.115, 20.014], [2.774, 6.952, 20.014], [4.162, 19.442, 22.119], [4.162, 15.278, 22.119], [4.162, 11.115, 22.119], [4.162, 6.952, 22.119], [6.937, 19.442, 22.119], [6.937, 15.278, 22.119], [6.937, 11.115, 22.119], [6.937, 6.952, 22.119], [5.55, 17.36, 22.12], [5.55, 13.197, 22.12], [5.55, 9.034, 22.12], [5.55, 21.523, 22.12], [2.774, 17.36, 22.12], [2.774, 13.197, 22.12], [2.774, 9.034, 22.12], [2.774, 21.523, 22.12]]}, "run_times": ["search of a film's placings with PET-MAD (136 atoms): 103 s on 16 vCPUs (AMD EPYC).", "r²SCAN+rVV10 relaxation of a slab, 5 runs (64 to 136 atoms): 92 to 964 s each on 16 vCPUs (Intel Xeon)."]}